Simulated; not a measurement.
{"film": "amorphous In–Ga–Zn oxide (In:Ga:Zn = 1:3:6)", "defect": "one added H", "method": "Plane-wave PAW DFT in VASP 6.6.1, with the potentials In_d, Ga_d_GW, Zn, O and H, at 450 eV, in a periodic amorphous cell of about 72 metal atoms, made self-consistent at the one k-point (¼, ¼, ¼). Each run begins with a rough one in PBEsol, which in a charged cell gives a BRMIX warning, as it starts from neutral atoms. Every run is a single point at a structure that r²SCAN relaxed in our DFT code, in a cell that a learned potential had quenched. A defect's structure is a minimum from a search about one site. It needn't be the lowest there, nor its charge the stable one. The cell has one defect for about 100 O, and a uniform background cancels any charge. Its O are matched to the perfect film's by the least movement, which also names any vacant site, and a distance from the defect is from the nearest of that site and its H. r²SCAN and LAK are meta-GGAs, and HSE06 is a screened hybrid. A quadrupole coupling, as NMR sees it, is C_Q = eQV_zz/h, where V_zz is the largest principal value in size of the electric field gradient at the nucleus, with the atoms at rest and no spin. η is that tensor's asymmetry, from 0 to 1, and near 1 the sign of C_Q means little. Q is 2.85783 for ²H, −25.58 for ¹⁷O, 772 for ¹¹⁵In, 107 for ⁷¹Ga and 122 for ⁶⁷Zn, in mb (Pyykkö, Mol. Phys. 116, 1328, 2018), the last good to 8%. The cores are frozen, so their polarisation is left out. The atoms described are any H, any hydroxyl's O, the nearest metal to any H on metal and, where electrons are trapped, the nearby metal or pair of metals whose spheres gain most s electrons in r²SCAN. Beside an H, those must also match the metals that hold the electrons in our DFT code. If that leaves no O or no metal, the most changed one is added, which is that within 4 Å whose 1s level the defect moves most, up or down. In, Ga and Zn count as bonded to O within 2.65, 2.35 and 2.5 Å, and to H within 2.45, 2.2 and 2.25, and H to O within 1.3.", "film's_making": "The film is modelled by 8 cubic, periodic and stoichiometric cells of 154 atoms, with no surface and no hydrogen of their own. A learned potential cooled each from a melt, at 10 K/ps from 1,900 to 700 K, at no pressure. r²SCAN relaxed the cells to zero pressure, though a cube keeps a shear stress of about 1 GPa, and aged them: it put a vacancy (neutral, and +2) or a proton at each O, or a hydride beside each metal atom, relaxed, undid that and relaxed again, and kept any form that was over 0.04 eV lower with no O–O or metal–metal bond. A wider search can still find lower ones. A sputtered or ALD film isn't made so, and its structure may differ.", "known_errors": "Against PySCF's r²SCAN with all electrons in 11 small molecules, the gradients at In, Ga and Zn were on average 10 to 12% too small with the usual potentials, and 2 to 4% with semicore ones, which free the next s and p shells. With either they were about 4% too small at O, and 3% too large at H. In four cells of amorphous InGaZnO₄, semicore potentials raised In's by 10%, Ga's by 9% and Zn's by 4%. No value here is corrected for that. In five defects' cells with the usual potentials, a cutoff of 600 eV or four k-points moved an element's in r²SCAN by under 1% on average. No larger cell was tried, and no second code has repeated a film.", "lab_check": "Against seven measured couplings of Zn, Ga and O in crystalline oxides and hydroxides, r²SCAN's median miss was 20%, which misses our bar of 15%, LAK's 20% and HSE06's 18%. r²SCAN's were 20 to 26% too small at three Ga, 43% at the one Zn, and up to 17% too large at three O. With semicore potentials, which we tried afterwards, its median miss was 18%. We found none at In or H, or in a film.", "series": "Quadrupole couplings: added H atoms in amorphous In–Ga–Zn oxide (In:Ga:Zn = 1:3:6)", "cell": {"name": "cell 5, site 100", "atoms_with_no_defect": "In7 Ga21 Zn42 O84", "side_Å": 12.36, "film's_density_g/cm³": 5.44}, "charge": "−1", "hydrogen_is": "a hydroxyl", "atoms_within_4_Å_of_the_defect_or_described_below,_by_their_numbers_in_this_cell,_xyz_in_Å": "H 154: 0.00 0.00 0.00; O 108: 0.02 0.76 -0.64; O 141: -0.17 -1.33 0.79; Zn 66: 1.69 -1.50 0.24; Zn 57: -1.15 2.13 -0.02; Ga 19: -1.40 -2.18 -0.20; Zn 32: -1.57 0.30 -2.10; O 125: -2.51 -0.78 -0.80; O 72: 2.53 -0.47 -1.07; In 5: 1.71 1.16 -2.15; Zn 38: 0.11 -1.33 2.77; O 78: -0.10 0.97 -3.22; O 84: -1.73 2.31 1.83; O 95: 0.30 3.46 -0.13; O 120: -0.24 0.48 3.45; O 136: 1.91 -1.92 2.23; Zn 47: 3.50 0.77 0.07; O 100: -2.05 2.38 -1.83; In 1: 2.53 0.94 2.43; O 70: -0.88 -3.13 -1.68; O 88: -2.92 -0.44 2.18; Ga 21: -3.67 -0.23 0.52; Ga 25: -2.01 0.85 3.09; O 129: 1.86 -3.45 -0.17", "about_this_form": ["Its H is bonded as at charge +1, and metals nearby trap the two further electrons. Except in Ga-rich films with no In, such forms nearly always lie over their site's form at +1 in HSE06, even with the Fermi level at the conduction edge.", "The film doesn't go back once this defect is undone, so its changes include a lasting rearrangement."], "nuclei": [{"nucleus": "²H of atom 154", "is": "a hydroxyl's H", "neighbours_(and_how_many_O_each_metal_has)": "nearest O at 0.997 and 1.56 Å; its O has Zn at 1.90 Å (4 O), Zn at 2.21 Å (5 O), In at 2.30 Å (6 O)", "C_Q_MHz": {"r²SCAN": 0.191, "LAK": 0.188, "HSE06": 0.191}, "η": {"r²SCAN": 0.06, "LAK": 0.07, "HSE06": 0.06}}, {"nucleus": "¹⁷O of atom 108", "is": "a hydroxyl's O", "neighbours_(and_how_many_O_each_metal_has)": "Zn at 1.90 Å (4 O), Zn at 2.21 Å (5 O), In at 2.30 Å (6 O); H at 0.997 Å", "from_the_defect_Å": 1.0, "in_the_perfect_film": "Ga at 1.89 Å (4 O), Zn at 1.93 Å (4 O), In at 2.07 Å (6 O)", "moved_from_there_Å": 2.75, "in_the_perfect_film_in_r²SCAN": {"C_Q_MHz": 3.9, "η": 0.56}, "C_Q_MHz": {"r²SCAN": -3.91, "LAK": -4.16, "HSE06": -3.98}, "η": {"r²SCAN": 0.95, "LAK": 0.83, "HSE06": 0.98}}, {"nucleus": "¹¹⁵In of atom 1", "is": "a metal with a share of the trapped electrons", "neighbours": "O at 2.14, 2.16 and 2.26 Å; nearest metal Zn at 2.56 Å", "from_the_defect_Å": 3.63, "in_the_perfect_film": "O at 2.05, 2.07, 2.14, 2.24, 2.33 and 2.60 Å; nearest metal Zn at 2.98 Å", "moved_from_there_Å": 0.68, "s_electrons_gained_in_r²SCAN": 0.21, "in_the_perfect_film_in_r²SCAN": {"C_Q_MHz": -333, "η": 0.27}, "C_Q_MHz": {"r²SCAN": 386, "LAK": 389, "HSE06": 406}, "η": {"r²SCAN": 0.81, "LAK": 0.86, "HSE06": 0.83}}, {"nucleus": "⁶⁷Zn of atom 47", "is": "a metal with a share of the trapped electrons", "neighbours": "O at 1.94, 1.95 and 2.01 Å; nearest metal In at 2.56 Å", "from_the_defect_Å": 3.58, "in_the_perfect_film": "O at 1.88, 1.93, 1.95 and 2.00 Å; nearest metal In at 2.83 Å", "moved_from_there_Å": 0.47, "s_electrons_gained_in_r²SCAN": 0.05, "in_the_perfect_film_in_r²SCAN": {"C_Q_MHz": -18.8, "η": 0.7}, "C_Q_MHz": {"r²SCAN": 13.5, "LAK": 14.0, "HSE06": 14.0}, "η": {"r²SCAN": 0.39, "LAK": 0.35, "HSE06": 0.37}}], "other_atoms_within_4_Å": {"columns": "the atom (and its neighbours), its distance from the defect in Å, C_Q in MHz in the perfect film in r²SCAN, the same here in r²SCAN, LAK and HSE06, and η here in r²SCAN", "rows": ["O 141 (GaZn2) 1.56 -5.32 3.67 3.48 3.78 0.83", "Zn 66 (4 O) 2.27 24.8 -27.0 -27.4 -28.3 0.68", "Zn 57 (4 O) 2.42 19.3 -15.0 -15.1 -15.6 0.44", "Ga 19 (4 O) 2.60 20.8 13.8 14.0 14.4 0.86", "Zn 32 (5 O, was 4 O) 2.64 21.6 32.5 33.2 32.6 0.37", "O 125 (Ga2Zn) 2.75 -3.80 4.83 4.53 4.98 0.65", "O 72 (InZn2, was InGaZn2) 2.79 -2.56 -3.68 -3.46 -3.84 0.80", "In 5 (6 O, was 5 O) 2.98 330 258 255 272 0.99", "Zn 38 (4 O) 3.08 -19.0 16.5 16.9 16.8 0.88", "O 78 (InGaZn2) 3.36 2.19 2.35 2.19 2.43 0.47", "O 84 (GaZn3) 3.42 2.61 -3.47 -3.30 -3.59 0.97", "O 95 (Ga2Zn) 3.48 4.44 4.09 -3.89 4.24 0.99", "O 120 (GaZn2, was InGaZn2) 3.49 -3.99 4.49 4.26 4.64 0.49", "O 136 (Zn4, was InZn4) 3.51 1.35 -1.20 -1.22 -1.21 0.93", "O 100 (GaZn3) 3.63 3.21 3.97 3.81 4.01 0.15", "O 70 (GaZn3) 3.66 -3.45 -3.10 -2.92 -3.27 0.78", "O 88 (Ga2Zn) 3.67 5.12 5.21 4.82 5.41 0.62", "Ga 21 (4 O) 3.72 11.7 -7.6 -7.6 -7.9 0.92", "Ga 25 (4 O) 3.79 13.5 19.4 19.4 20.2 0.15", "O 129 (Zn4) 3.93 1.60 -1.58 -1.50 -1.63 0.96"]}, "run_times": ["r²SCAN ground state, with core levels and field gradients, in VASP, 2 runs (154 to 155 atoms): 477 to 549 s each on 16 vCPUs (AMD EPYC).", "LAK ground state, with core levels and field gradients, in VASP (155 atoms): 572 s on 16 vCPUs (AMD EPYC).", "HSE06 ground state, with core levels and field gradients, in VASP (155 atoms): 2,220 s on 16 vCPUs (AMD EPYC)."]}